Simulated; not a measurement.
{"formula": "SiC", "crystal": "3C-SiC", "space_group": "F-43m", "property": "how much a point defect lowers the lattice thermal conductivity", "of": {"defect": "Cr on Si's site", "site": "4a (0, 0, 0)", "charge": 1, "unpaired_electrons": 1, "guest's_distance_from_that_site_in_r²SCAN_Å": 0.0, "masses_amu": {"Cr": 52.0, "Si": 28.1}, "1e20_per_cm3_as_percent_of_the_atoms": 0.1}, "series": ["Defects on Si's site in 3C-SiC, at a charge of +1, as scatterers of heat", "Cr on Si's site in 3C-SiC, at each charge, as a scatterer of heat", "Cr on Si's site in different crystals, at a charge of +1, as a scatterer of heat"], "method": {"programs": "VASP 6.6.1 for the forces, phono3py 4.13 for three-phonon scattering and the Boltzmann equation, FourPhonon 1.3 for four-phonon scattering, and our own scripts for the sum over the three lowest branches, isotope scattering (by Tamura's formula), relaxations, force constants and T-matrix", "steps": ["The defect's spin and starting structure were taken from a separate search of ours in VASP, among several structures. By that search's energies in r²SCAN, set against HSE06's band edges, this is its stable charge for Fermi levels from 0.15 to 0.58 eV above the valence-band top, in a gap of 2.23 eV.", "It was relaxed in r²SCAN in supercells of 64 and 216 sites, and from r²SCAN's structure in HSE06 and in PBEsol in 64, each at that method's own lattice constants, in a uniform background charge, with its spin held. Since one k-point can distort a defect in the small supercell, r²SCAN relaxed it there with 4 symmetric ones, and the force that one alone then leaves was taken out of the other two methods' relaxations. Its distances and stretching constants are given for the large supercell in r²SCAN, and for the small one in the other two.", "In each of those, force constants were calculated for the guest and its first neighbours, and for any far-moved or spin-bearing atoms and their neighbours, by moves of ±0.02 Å, with symmetry used for equivalent atoms. In r²SCAN's small supercell that was done for the nearest 17 atoms, out to about the second neighbours, and every method takes the outer ones' part from there. HSE06 and PBEsol take the change from the small supercell to the large one from r²SCAN. Further out, to about 8 Å, the change in the force constants comes from the defect's strain and the pure crystal's third-order constants.", "Each phonon's rate of scattering is the T-matrix's, which holds to all orders for one defect in an endless crystal (after Mingo and others, 2010). It's averaged over the defect's orientations, multiplied by the concentration, and added to the phonon's other rates. A rate that is given for a frequency is a weighted mean over the phonons within about 12% of it, each scaled to it as the fourth power (or within about 20% and as the square, for the pure crystal's). So near a sharp resonance it can be far from the rate at that very frequency. Mass and bonds interfere, so their separate parts don't add up to the whole. A resonance here is a frequency at which one scattering channel's phase shift rises through an odd multiple of π/2, where that channel scatters as strongly as it can. It may be sharp or very broad, and is counted only if the shift goes on by at least 0.1π before it falls back. The shifts are found with the crystal's spectrum smoothed over about 0.2% of its highest frequency, so a resonance that needs a sharper feature of that spectrum, such as a flat band's edge, isn't counted. In 200 tests on coarser grids of frequencies and wavevectors, 96% gave the same result within 3%. In the others the lowest resonance moved by up to 60%, or was found on only one grid.", "The pure crystal was relaxed in each method, at 0 K and with no thermal expansion. HSE06's was relaxed in r²SCAN with the hybrid's change in the forces and stress added, as found in a supercell of 64 atoms.", "Its harmonic force constants come from moving each atom by ±0.02 Å, in r²SCAN in a supercell of 216 atoms. HSE06's and PBEsol's are those, plus the method's own difference from r²SCAN in 64 atoms. Each supercell has one k-point, away from Γ, and a cutoff of 420 eV. The dipoles' long-range part has VASP's Born charges in PBEsol, and the electronic permittivity in r²SCAN from our DFT code. It's multiplied by 1.02 in HSE06 and 0.92 in PBEsol, as fitted to their distant force constants.", "Its third- and fourth-order constants were fitted to the forces in small, randomly shaken supercells, in r²SCAN and in PBEsol. HSE06 has no fit of its own. It takes r²SCAN's, with the third order multiplied by 1.02, the ratio of the two methods' cubic forces in one shaken supercell.", "The conductivity is the lattice's alone, with three-phonon, four-phonon and natural isotope scattering, and is a mean over directions unless one is named. Relaxation times were summed over a mesh of 29,791 wavevectors, except in the three lowest branches, which our own script summed over 6,000 distinct ones that crowd towards Γ. There the three- and four-phonon rates are interpolated, with the three-phonon ones near Γ calculated on meshes two and four times as fine. For longer waves than were calculated, both are taken to fall as the square of the frequency. What the full solution of the Boltzmann equation adds to the relaxation times' result was taken from a mesh of 9,261 wavevectors, and the tunnelling between branches was added."], "known_error": "This method missed our pass mark against measurements at 300 K. For 11 impurities that give few free carriers, r²SCAN's added thermal resistivity is typically off by a factor of 1.6, either way, where the mark was 1.5. The worst three are off by 2.5 to 3, and the conductivity itself typically by 22%. Of 21 pairs of their samples that differ clearly, 15 are in the right order. A twelfth impurity gave no result. It's much worse for dopants that give free carriers. For five in Si, 3C-SiC and GaN, the measured added resistivity is typically four times r²SCAN's, and can be far more, probably because the carriers' own scattering is left out. So these values aren't those of a crystal with that many free carriers. The change in the force constants is cut off beyond the nearest atoms, in every method alike. Against r²SCAN's own forces for a frozen sound wave, on ten dopants, that put the bonds' part of the scattering off by about 10% in the middle of the acoustic band, and by a typical factor of 1.5 (2.7 at worst) at the lowest frequencies tested, either way. Against published calculations of 12 defects, r²SCAN's added resistivity is within 40% for nine. For three shallow dopants it's about two to four times smaller than theirs, which we haven't explained."}, "results": {"r²SCAN": {"mean_conductivity_at_300_K_without_free_carriers_W_per_m_K": {"pure": 477, "1e17 per cm³": 476, "1e18 per cm³": 468, "1e19 per cm³": 411, "1e20 per cm³": 256, "1e21 per cm³": 114}, "defects_per_cm3_that_lower_it_by": {"a tenth": 6.4e+18, "half": 1.3e+20}, "with_1e20_defects_per_cm3": {"fall_at_300_K_percent": 46, "added_thermal_resistivity_at_300_K_m_K_per_kW": 1.8, "conductivity_at_300_K_with_part_of_the_scattering_W_per_m_K": {"the change of mass alone": 316, "the change of the bonds alone": 334}, "other_conductivities_W_per_m_K": {"at 200 K": {"pure": 921, "with_defects": 410}, "at 400 K": {"pure": 317, "with_defects": 191}, "at 600 K": {"pure": 190, "with_defects": 131}, "with boundaries that limit free paths to 20 nm, at 300 K": {"pure": 37.9, "with_defects": 30.1}, "with boundaries that limit free paths to 100 nm, at 300 K": {"pure": 115, "with_defects": 67.6}, "with boundaries that limit free paths to 1000 nm, at 300 K": {"pure": 282, "with_defects": 130}}, "below_which_half_of_the_heat_is_carried_by_relaxation_times_at_300_K": {"frequency_THz": {"pure": 5.7}, "free_path_nm": {"pure": 470}}, "mean_scattering_rates_of_phonons_at_300_K_per_ns": {"2 THz": {"by_the_defects": 0.13, "by_their_mass_alone": 0.051, "by_their_bonds_alone": 0.078, "in_the_pure_crystal": 1.9}, "3 THz": {"by_the_defects": 0.75, "by_their_mass_alone": 0.3, "by_their_bonds_alone": 0.41, "in_the_pure_crystal": 9.2}, "4 THz": {"by_the_defects": 3.0, "by_their_mass_alone": 1.2, "by_their_bonds_alone": 1.3, "in_the_pure_crystal": 8.1}, "6 THz": {"by_the_defects": 63, "by_their_mass_alone": 14, "by_their_bonds_alone": 7.0, "in_the_pure_crystal": 25}, "8 THz": {"by_the_defects": 130, "by_their_mass_alone": 79, "by_their_bonds_alone": 46, "in_the_pure_crystal": 28}, "12 THz": {"by_the_defects": 74, "by_their_mass_alone": 37, "by_their_bonds_alone": 50, "in_the_pure_crystal": 100}}}, "lowest_resonance": {"frequency_THz": 7.1}, "the_guest's_neighbours": [{"to": "4 C", "distance_Å": 1.9, "stretching_constant_eV_per_Å2": 11.4}], "Si's_neighbours_in_the_pure_crystal": [{"to": "4 C", "distance_Å": 1.89, "stretching_constant_eV_per_Å2": 10.0}], "principal_stiffnesses_against_moving_that_atom_alone_eV_per_Å2": {"Cr": [22.4, 22.4, 29.9], "Si in the pure crystal": [26.3, 26.3, 26.3]}}, "HSE06": {"no_result": "The electrons didn't reach self-consistency in HSE06 by any of the solvers that were tried. "}, "PBEsol": {"no_result": "Relaxed in PBEsol, in the small supercell, its highest filled level lies only 0.05 eV below the lowest empty one of that spin. Its vibrations would then mix those levels, which force constants don't describe."}}, "agreement": "Fewer than two methods gave a result, so there's nothing to compare.", "structure": {"host": {"cell_in_Å": {"r²SCAN": {"a": 4.354}, "HSE06": {"a": 4.344}, "PBEsol": {"a": 4.358}}, "sites_in_r²SCAN": [["Si", "4a", 0.0, 0.0, 0.0], ["C", "4c", 0.25, 0.25, 0.25]], "starting_structure": "a measured one from the Crystallography Open Database"}, "the_guest's_place_in_r²SCAN_as_fractions_of_the_cell": [0.0, 0.0, 0.0], "nearby_atoms_in_r²SCAN_in_Å_from_the_guest_with_x_along_a_and_y_in_the_plane_of_a_and_b": [["Cr", 0.0, 0.0, 0.0], ["C", 1.11, 1.09, 1.09], ["C", -1.12, -1.09, 1.09], ["C", -1.12, 1.09, -1.09], ["C", 1.11, -1.09, -1.09], ["Si", 0.02, 2.18, -2.18], ["Si", 0.02, -2.19, 2.19], ["Si", -0.02, -2.19, -2.18], ["Si", -0.02, 2.18, 2.19], ["Si", 2.19, 2.19, -0.02], ["Si", -2.19, -2.19, -0.02], ["Si", -2.2, -0.02, -2.19], ["Si", 2.19, -0.02, 2.19], ["Si", 2.19, -2.19, 0.02], ["Si", 2.19, 0.02, -2.19], ["Si", -2.2, 2.19, 0.02], ["Si", -2.19, 0.02, 2.19]]}, "notes": {"on all the methods": ["These values are for this defect alone, spread at random, with no clusters or precipitates. The higher concentrations may be far more than the crystal can dissolve.", "A charged defect comes with free carriers or with other defects that balance its charge, and their own scattering is left out, as is any heat that carriers conduct. For a shallow dopant, the free carriers can scatter more than the dopant does.", "The charge's pull on the ions is included only within the supercell. In 16 tests in r²SCAN, carrying it on to 11 Å by Coulomb's law typically raised the added resistivity by about 10% (from −4 to +21%), so it's probably a little low here, unless other charges screen that pull. The rates at the lowest frequencies typically rose by half, and at most nearly threefold, while some others fell. In 56 more tests it moved the lowest resonance by over 10% in about a tenth, and at most by a factor of two.", "Scattering by the defect's spin, or by its hopping between equivalent distortions, is left out.", "Spin–orbit coupling is left out.", "In r²SCAN, the added resistivity at 1e20 per cm³ changes by 4.2% without the finest mesh of wavevectors, by relaxation times, and by 3.4% if the second neighbours' own force constants come from the strain alone.", "In the small supercell, one k-point leaves a force of up to 0.19 eV/Å in r²SCAN on the structure that was relaxed with several. So the defect feels its periodic images strongly there, and the other methods' differences from r²SCAN are less sure.", "The pure crystal's own force constants and scattering rates were calculated once beforehand, in 93 core-hours, which the runs below leave out.", "VASP prints its BRMIX warning once in a charged cell's first, rough run, since that starts from neutral atoms' density. That one is harmless."]}, "run_times": ["r²SCAN relaxation in VASP, 2 runs (64 to 216 atoms): 614 to 2,573 s each on 32 vCPUs (AMD EPYC, Intel Xeon).", "r²SCAN relaxation in VASP (64 atoms): 137 s on 16 vCPUs (AMD EPYC).", "r²SCAN force constants in VASP (64 atoms): 1,920 s on 16 vCPUs (AMD EPYC).", "the change in the force constants, and the supercell's stability, 2 runs: 1 to 2 s each on 4 vCPUs (AMD EPYC).", "r²SCAN force constants in VASP, 2 runs (216 atoms): 4,258 to 4,775 s each on 32 vCPUs (AMD EPYC).", "the T-matrix, and the Boltzmann equation in phono3py: 428 s on 16 vCPUs (Intel Xeon).", "the scattering's phase shifts, for any resonances: 99 s on 16 vCPUs (AMD EPYC).", "HSE06 relaxation in VASP (64 atoms): 580 s on 16 vCPUs (AMD EPYC).", "HSE06 single point, with the orbitals' phases, in VASP (64 atoms): 338 s on 16 vCPUs (Intel Xeon).", "force constants in VASP, with no result: 13,589 s on 16 vCPUs (AMD EPYC).", "PBEsol relaxation in VASP (64 atoms): 110 s on 16 vCPUs (AMD EPYC)."]}